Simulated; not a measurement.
{"formula": "CeFe2Al10", "space_group": "Cmcm", "property": "electric field gradients and quadrupole couplings", "method": {"name": "r²SCAN", "program": "dft", "known_error": "In our tests on 74 crystals, none a known magnet or with a U, 83 quadrupole couplings lay typically 10% from the measured ones, but small ones can be far off, and in four salts with nearly degenerate d orbitals Fe's Mössbauer splittings were mostly 1.6 to 3 times too large."}, "notes": ["The gradients are for atoms at rest. Vzz is the tensor's principal value of largest size. A coupling is the size of eQVzz/h, for the isotope's tabulated quadrupole moment Q (Stone, IAEA, INDC(NDS)-0833, 2021). A site's number counts its element's sites in the structure's order.", "Spin–orbit coupling is left out, which can move the gradients at and beside Ce. In our tests it moved some heavy elements' by next to nothing, and Bi's in Bi₂Se₃ by over half.", "The gradients are those of the magnetic state, whose order, uneven filling of the orbitals or slight distortion can give a site a gradient or an asymmetry that the structure's symmetry forbids. Where it makes a site's atoms differ, the largest is given. An NQR line leaves out the hyperfine field of that order, which would split it.", "The remaining notes are on the crystal's structure and ground state.", "r²SCAN leaves the 4f electron of trivalent Ce at the Fermi level, which can make an insulator a metal. A partly filled 4f shell has several states in r²SCAN, and a calculation can end in one that is up to 0.1 eV per atom above the lowest.", "r²SCAN can give a metal moments that are too large, or that the real one lacks, and can choose the wrong order."], "caution": "Some of these results are doubtful; see the notes after them.", "structure": {"cell": {"a": 8.914, "b": 10.153, "c": 8.966}, "sites": [["Ce", "4c", 0, 0.1228, 0.25], ["Fe", "8d", 0.25, 0.25, 0], ["Al", "8e", 0.2278, 0, 0], ["Al", "8f", 0, 0.1624, 0.5987], ["Al", "8f", 0, 0.3769, 0.0532], ["Al", "8g", 0.1489, 0.6276, 0.25], ["Al", "8g", 0.2301, 0.3608, 0.25]], "relaxed_in": "r²SCAN", "starting_structure": "a calculated one from the Materials Project"}, "values": {"sites": {"Ce": {"Vzz_1e21_V_per_m2": null}, "Fe": {"Vzz_1e21_V_per_m2": 1.11, "asymmetry": 0.26}, "Al1": {"Vzz_1e21_V_per_m2": -3.15, "asymmetry": 0.06, "Vzz_axis": "along b (towards a neighbouring Fe)", "isotope": "27Al", "quadrupole_coupling_size_MHz": 11.2, "highest_NQR_line_MHz": 3.34}, "Al2": {"Vzz_1e21_V_per_m2": 2.21, "asymmetry": 0.03, "Vzz_axis": "at 84° to its shortest bond (to Fe)", "isotope": "27Al", "quadrupole_coupling_size_MHz": 7.83, "highest_NQR_line_MHz": 2.35}, "Al3": {"Vzz_1e21_V_per_m2": 2.77, "asymmetry": 0.07, "Vzz_axis": "at 44° to its shortest bond (to Al)", "isotope": "27Al", "quadrupole_coupling_size_MHz": 9.82, "highest_NQR_line_MHz": 2.94}, "Al4": {"Vzz_1e21_V_per_m2": -0.92, "asymmetry": 0.25, "Vzz_axis": "along a (towards a neighbouring Al)", "isotope": "27Al", "quadrupole_coupling_size_MHz": 3.27, "highest_NQR_line_MHz": 0.968}, "Al5": {"Vzz_1e21_V_per_m2": 2.38, "asymmetry": 0.73, "Vzz_axis": "along a", "isotope": "27Al", "quadrupole_coupling_size_MHz": 8.43, "highest_NQR_line_MHz": 2.33}}}, "ground_state": {"method": "r²SCAN", "program": "dft", "energy_above_hull_meV_per_atom": 0, "magnetic_order": "antiferromagnetic"}, "notes_on_the_results": {"notes": ["In 10²¹ V/m², Vzz comes out as −4.77 (asymmetry 0.17) at Ce. That isn't given as a value, since the f shell may be partly filled, and this calculation can't be relied on for which of its orbitals are filled.", "By Löwdin's projections, Al1's p orbital along the axis of Vzz holds 0.83 electrons, and the two across it 0.66 each on average; Al3's p orbital along the axis of Vzz holds 0.63 electrons, and the two across it 0.77 each on average; Al5's p orbital along the axis of Vzz holds 0.67 electrons, and the two across it 0.79 each on average. These counts move charge from anions to cations, so they compare only between sites with like neighbours, and to about 0.03 electron. In our tests an imbalance of under 0.2 electron followed the gradient poorly.", "At Fe, a coarser mesh of k-points may change the gradient by up to a quarter, or by 0.04 × 10²¹ V/m² where it is small."]}, "run_times": {"this_property": ["r²SCAN single point with electric field gradients, 2 runs (52 atoms, spin-polarised): 3.3 min (72 k-points) and 7.2 min (128 k-points) on 16 vCPUs (AMD EPYC).", "r²SCAN single point (52 atoms, 120 k-points, spin-polarised): 7.1 min on 16 vCPUs (AMD EPYC).", "Together these used 4.7 vCPU-hours."]}}